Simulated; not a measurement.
{"formula": "La11Ag4Al9", "space_group": "Cmmm", "property": "electric field gradients and quadrupole couplings", "method": {"name": "r²SCAN", "program": "dft", "known_error": "In our tests on 74 crystals, 83 quadrupole couplings of various elements lay typically 10% from the measured ones, and within 25% four times in five, though small ones can be far off."}, "notes": ["The gradients are for atoms at rest. Vzz is the tensor's principal value of largest size. A coupling is the size of eQVzz/h, for the isotope's tabulated quadrupole moment Q (Stone, IAEA, INDC(NDS)-0833, 2021). A site's number counts its element's sites in the structure's order."], "caution": "Some of these results are doubtful; see the notes after them.", "structure": {"cell": {"a": 14.794, "b": 22.253, "c": 3.893}, "sites": [["La", "2a", 0, 0, 0], ["La", "4g", 0.3011, 0, 0], ["La", "4i", 0, 0.1601, 0], ["La", "4i", 0, 0.3677, 0], ["La", "8p", 0.2282, 0.1799, 0], ["Ag", "8q", 0.1573, 0.3968, 0.5], ["Al", "2c", 0.5, 0, 0.5], ["Al", "8q", 0.0977, 0.2682, 0.5], ["Al", "8q", 0.1491, 0.0694, 0.5]], "relaxed_in": "r²SCAN", "starting_structure": "a guess, made by putting other elements into a known structure and scaling its cell"}, "values": {"sites": {"La1": {"Vzz_1e21_V_per_m2": 15.5, "asymmetry": 0.08, "isotope": "139La", "quadrupole_coupling_size_MHz": 77.4, "highest_NQR_line_MHz": 16.6}, "La2": {"Vzz_1e21_V_per_m2": -1.25, "asymmetry": 0.35, "isotope": "139La", "quadrupole_coupling_size_MHz": 6.25, "highest_NQR_line_MHz": 1.32}, "La3": {"Vzz_1e21_V_per_m2": 12.0, "asymmetry": 0.31, "isotope": "139La", "quadrupole_coupling_size_MHz": 59.9, "highest_NQR_line_MHz": 12.7}, "La4": {"Vzz_1e21_V_per_m2": -2.41, "asymmetry": 0.52, "isotope": "139La", "quadrupole_coupling_size_MHz": 12.0, "highest_NQR_line_MHz": 2.5}, "La5": {"Vzz_1e21_V_per_m2": 12.9, "asymmetry": 0.69, "isotope": "139La", "quadrupole_coupling_size_MHz": 64.5, "highest_NQR_line_MHz": 13.1}, "Ag": {"Vzz_1e21_V_per_m2": 13.5, "asymmetry": 0.46}, "Al1": {"Vzz_1e21_V_per_m2": 0.93, "asymmetry": 0.18, "Vzz_axis": "along c", "isotope": "27Al", "quadrupole_coupling_size_MHz": 3.3, "highest_NQR_line_MHz": 0.983}, "Al2": {"Vzz_1e21_V_per_m2": 1.79, "asymmetry": 0.77, "Vzz_axis": "along c", "isotope": "27Al", "quadrupole_coupling_size_MHz": 6.35, "highest_NQR_line_MHz": 1.74}, "Al3": {"Vzz_1e21_V_per_m2": -1.15, "asymmetry": 1.0, "isotope": "27Al", "quadrupole_coupling_size_MHz": 4.06, "highest_NQR_line_MHz": 1.08}}}, "ground_state": {"method": "r²SCAN", "program": "dft", "energy_above_hull_meV_per_atom": 71, "magnetic_order": "none"}, "notes_on_the_results": {"notes": ["By Löwdin's projections, Al1's p orbital along the axis of Vzz holds 0.70 electrons, and the two across it 0.84 each on average; Al2's p orbital along the axis of Vzz holds 0.66 electrons, and the two across it 0.79 each on average; Al3's p orbital along the axis of Vzz holds 0.83 electrons, and the two across it 0.71 each on average. These counts move charge from anions to cations, so they compare only between sites with like neighbours, and to about 0.03 electron. In our tests an imbalance of under 0.2 electron followed the gradient poorly.", "At La1, La2, La3, La4, La5 and Ag, a coarser mesh of k-points may change the gradient by up to a quarter, or by 0.04 × 10²¹ V/m² where it is small.", "Where the asymmetry is near 1, Vzz's sign and axis say little."]}, "run_times": {"this_property": ["r²SCAN single point with electric field gradients, 2 runs (24 atoms): 17 s (168 k-points) and 88 s (288 k-points) on 16 vCPUs.", "r²SCAN single point (24 atoms, 168 k-points): 27 s on 16 vCPUs (AMD EPYC).", "Together these used 35 vCPU-minutes."]}}